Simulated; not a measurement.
{"formula": "LaCrRuO6", "space_group": "P-1", "property": "relaxed structure and formation energy", "method": {"name": "r²SCAN+U (U = 1 eV on Cr)", "program": "dft", "known_error": "On oxides and halides with a U in our tests, it missed measured formation enthalpies by 0.03 eV per atom and volumes by 1% on average. Its competing phases and elements may have used any of our builds. Put on one zero, their energies agreed within 0.13 meV per atom in nine of ten, but about one magnetic run in fifty ended in another state."}, "notes": ["A learned potential took the relaxation's first steps, and DFT finished it. No distortion of lower symmetry was looked for, except any that an order of spins or orbitals brings, so the crystal may be unstable against one.", "The hull is built from a list of measured and predicted phases of these elements, in the same method. Most of those were relaxed by a learned potential and then loosely by DFT, which in a few left the potential's cell as it was.", "The energies of the metals with a U, and of O₂, F₂ and Cl₂, each have a shift that is fitted to measured formation enthalpies.", "A label such as La1 counts that element's sites, in the structure's order.", "Our list of phases has no other structure of this formula, so none was compared.", "Its gap is called direct or indirect in the zone of the magnetic cell, which is twice as large as the crystal's primitive cell and folds its bands.", "The calculation leaves out spin–orbit coupling, which is strong on Ru, and can change or remove the moments, and with them the order and any gap.", "r²SCAN+U can choose the wrong magnetic order, or give one to a crystal that really has none.", "With a U, an order of the d orbitals can distort a crystal far more than it really does."], "caution": "Some of these results are doubtful; see the notes after them.", "structure": {"cell": {"a": 5.066, "b": 5.084, "c": 10.365, "alpha": 90.19, "beta": 90.73, "gamma": 119.14}, "sites": [["La", "1a", 0, 0, 0], ["La", "1b", 0, 0, 0.5], ["Cr", "2i", 0.3308, 0.6723, 0.2507], ["Ru", "2i", 0.3314, 0.6711, 0.7502], ["O", "2i", 0.0062, 0.3729, 0.3544], ["O", "2i", 0.0085, 0.6226, 0.147], ["O", "2i", 0.3673, 0.3684, 0.65], ["O", "2i", 0.3704, 0.3721, 0.1491], ["O", "2i", 0.3726, 0.0033, 0.8556], ["O", "2i", 0.3779, 0.9903, 0.3533]], "relaxed_in": "r²SCAN+U (U = 1 eV on Cr)", "before_relaxation": {"source": "a calculated one from the Open Quantum Materials Database", "space_group": "P-31c", "cell": {"a": 5.148, "c": 10.185}, "sites": [["La", "2b", 0, 0, 0], ["Cr", "2c", "1/3", "2/3", 0.25], ["Ru", "2d", "2/3", "1/3", 0.25], ["O", "12i", 0.0041, 0.3757, 0.643]]}}, "values": {"formation_energy_eV_per_atom": -2.264, "energy_above_hull_meV_per_atom": 31, "band_gap_eV": 0.65, "gap_is_direct": false, "least_direct_gap_eV": 0.67, "density_g_per_cm3": 5.53, "volume_Å3_per_atom": 12.95, "magnetic_order": "antiferromagnetic", "kind_of_order_is_decided_in_this_method": false, "net_moment_μB_per_formula_unit": 0.0, "dimensions_of_bonding": 3, "is_polar": false, "nearest_neighbours_Å": {"Cr–O": 1.85, "Ru–O": 1.92, "La–O": 2.42}, "neighbours": {"La1 and La2": "6 O at 2.42 to 2.48 Å [LaO₆ octahedron, angles 84 to 96°]", "Cr": "6 O at 1.85 to 1.96 Å [CrO₆ octahedron, angles 79 to 100°]", "Ru": "6 O at 1.92 to 1.97 Å [RuO₆ octahedron, angles 79 to 97°]", "O1, O2, O3, O4, O5 and O6": "1 Ru at 1.92 to 1.97 Å, 1 Cr at 1.85 to 1.96 Å (Ru–O–Cr 97 to 101°) and 1 La at 2.42 to 2.48 Å"}, "shortest_distances_of_other_pairs_Å": {"Cr–Ru": 2.92, "La–Cr": 3.87, "La–Ru": 3.87}, "lowest_mixture_of_other_formulas": [{"formula": "La2CrO6", "space_group": "C2/c", "share_of_atoms": 0.5, "formation_energy_eV_per_atom": -3.02, "structure_is_from": "the Materials Project"}, {"formula": "CrRu3O8", "space_group": "Immm", "share_of_atoms": 0.4, "formation_energy_eV_per_atom": -1.502, "structure_is_from": "our own calculations"}, {"formula": "Cr2RuO6", "space_group": "P4_2/mnm", "share_of_atoms": 0.1, "formation_energy_eV_per_atom": -1.835, "structure_is_from": "our own calculations"}], "energy_above_that_mixture_meV_per_atom": 31}, "notes_on_the_results": {"notes": ["The crystal's structure is within 0.1 Å of space group C2/c.", "The crystal's relaxation began in space group P-31c with 18 atoms in the primitive cell, and didn't keep that symmetry.", "Through its 6 O, each La shares corners with 6 Cr and 6 Ru. Through its 6 O, Cr shares edges with 3 Ru, and corners with 6 La. Through its 6 O, Ru shares edges with 3 Cr, and corners with 6 La.", "The formation energy is relative to double hcp La, Cr's fitted energy, hcp Ru and O₂'s fitted energy.", "The magnetic order is undecided, since the states that were compared may fill their orbitals differently.", "Occupations of the d shells' natural orbitals, out of 1 for each spin, with U = 1 eV on Cr: Cr, majority 0.96 × 2, 0.42, 0.40, 0.36 and minority 0.33, 0.31, 0.20, 0.14, 0.13.", "The electrons with a U may settle in several states, and this is the lowest that a search found in this cell. The orbitals with a U have less symmetry than the starting structure, and the atoms were free to follow.", "The crystal has moments on Ru, which has no U, and in our tests on such compounds the gap in r²SCAN+U was typically a third of HSE06's."]}, "run_times": {"relaxation_and_ground_state": ["The learned potential PET-OMat, first guess at the structure, which DFT may not use (18 atoms): 8 s on 4 vCPUs (AMD EPYC).", "r²SCAN+U single point, 10 runs (18 atoms): from 13 s (150 k-points, light settings) to 48 s (48 k-points, spin-polarised) on 4 vCPUs (AMD EPYC), summing to 4.2 min.", "r²SCAN+U single point, 61 runs (spin-polarised): from 9 s (18 atoms, 147 k-points, light settings) to 1.7 min (36 atoms, 96 k-points, light settings) on 16 vCPUs (AMD EPYC), summing to 26 min.", "r²SCAN+U search for the lowest filling of the orbitals, 2 runs (18 atoms, 12 k-points, spin-polarised, light settings): 93 s to 3.5 min each on 4 vCPUs (AMD EPYC).", "r²SCAN+U search for the lowest filling of the orbitals (36 atoms, 12 k-points, spin-polarised, light settings): 20 s on 16 vCPUs (AMD EPYC).", "r²SCAN+U relaxation, 19 runs (spin-polarised): from 22 s (18 atoms, 180 k-points, 2 steps) to 4.8 min (36 atoms, 54 k-points, 10 steps) on 16 vCPUs (AMD EPYC), summing to 34 min.", "r²SCAN+U single point, 5 runs (18 atoms, 150 k-points, spin-polarised, light settings): 51 s to 2.1 min each on 4 vCPUs (AMD EPYC), summing to 6.3 min.", "r²SCAN+U single point, 6 runs (spin-polarised, light settings): from 10 s (18 atoms, 147 k-points) to 28 s (18 atoms, 108 k-points) on 16 vCPUs (AMD EPYC), summing to 2.1 min.", "r²SCAN+U relaxation, 2 runs (18 atoms, spin-polarised): 84 s (256 k-points, 5 steps) and 5.2 min (108 k-points, 11 steps) on 16 vCPUs (AMD EPYC).", "r²SCAN+U single point with band energies, 2 runs (36 atoms, 96 k-points, spin-polarised): 73 s (bands at 30 k-points) and 99 s (bands at 185 k-points) on 16 vCPUs (AMD EPYC).", "Together these used 20 vCPU-hours."]}}